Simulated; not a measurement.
{"formula": "Ba3YPt2O9", "space_group": "P-3m1", "property": "Bader charges", "method": {"name": "r²SCAN, with Bader's analysis of the density", "program": "our DFT code", "known_error": "In our tests on over 100 crystals, our DFT code's and VASP's mean charges of an element differed by 0.01 e in the median, and by about 0.3 e at most, in perchlorates, where our DFT code's match a calculation with all the electrons."}, "notes": ["Sites are numbered by element in the order of the structure's list, and are given only where an element's atoms differ by 0.05 e or more.", "A Bader charge is not an oxidation state: in a salt it's usually smaller, and in an alloy it also counts how the atoms share the space.", "Our own script averages the atoms' charges, and gives any maximum of the density on a bond between two like atoms of a non-metal or metalloid to those atoms.", "Electrons between the atoms, as in an electride, count as an atom's unless the density has a maximum there.", "The values leave out spin–orbit coupling.", "The remaining notes are on the crystal's structure and ground state.", "Without a U, r²SCAN can turn an insulating oxide or halide with moments into a metal.", "r²SCAN can give a metal moments that are too large, or that the real one lacks, and can choose the wrong order."], "caution": "The crystal's structure or ground state is in some doubt; see the notes after the results.", "structure": {"cell": {"a": 5.841, "c": 7.192}, "sites": [["Ba", "1a", 0, 0, 0], ["Ba", "2d", "1/3", "2/3", 0.3204], ["Y", "1b", 0, 0, 0.5], ["Pt", "2d", "1/3", "2/3", 0.8372], ["O", "3e", 0.5, 0, 0], ["O", "6i", 0.1759, 0.8241, 0.6791]], "relaxed_in": "r²SCAN", "starting_structure": "a calculated one from the Alexandria database"}, "values": {"mean_charges_e": {"Ba": 1.59, "Y": 2.19, "Pt": 1.73, "O": -1.16}, "charges_of_unlike_sites_e": {"O1": -1.12, "O2": -1.18}, "mean_basin_volumes_Å3": {"Ba": 21.9, "Y": 11.6, "Pt": 11.7, "O": 12.4}}, "ground_state": {"method": "r²SCAN", "program": "our DFT code", "energy_above_hull_meV_per_atom": 49, "magnetic_order": "ferromagnetic"}, "notes_on_the_results": {"notes": ["The remaining notes are on the crystal's structure and ground state.", "The Pt ions lie on a symmetry axis and, by a rough count from the net moment, may have their d level partly filled. Uniform strains that split it led to no clearly lower state, but no run started from a Jahn–Teller distortion that alternates from ion to ion. So r²SCAN could have missed a gap that needs such a distortion, or an order of the orbitals or charges.", "The ground state's Fermi level lies about 0.2 eV below a gap of about 1.1 eV, with 1 hole between them for every 15 atoms.", "The moments vanish in a run with spin–orbit coupling, so the magnetic order that is given may exist only without it."]}, "run_times": {"this_property": ["Our DFT code, r²SCAN single point with Bader charges (15 atoms, 486 k-points, spin-polarised): 33 s on 16 vCPUs (AMD EPYC)."]}}